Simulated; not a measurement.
{"formula": "K4TlNp3O12", "space_group": "Im-3m", "property": "magnetic ground state among collinear orders", "method": {"name": "r²SCAN", "program": "dft", "known_error": "On compounds of Ce, Yb and the actinides in our tests, it told rightly whether a magnet has a net moment or is an antiferromagnet in 29 of 41, and gave moments to 30 of 43 that have no magnetic order."}, "notes": ["The moments are spins alone, and a site's is that within a sphere whose radius is about 0.4 of its atom's shortest bond.", "The values with spin–orbit coupling rest on a further run, with no atom moved and the spins started along c. All the others leave it out. A small change in an actinide's spin doesn't show that the coupling matters little.", "A partly filled 5f shell has several states in r²SCAN, and a calculation can end in one that is up to 0.1 eV per atom above the lowest, with another gap and another ranking of the magnetic orders.", "The moments on neptunium are the spins alone, without the orbital moment, which opposes the spin and is usually as large or larger. The real moments on neptunium, and their order, may be quite different, or they may vanish.", "r²SCAN can give a metal moments that are too large, or that the real one lacks, and can choose the wrong order."], "caution": "Some of these results are doubtful; see the notes after them.", "structure": {"cell": {"a": 8.602}, "sites": [["K", "8c", 0.25, 0.25, 0.25], ["Tl", "2a", 0, 0, 0], ["Np", "6b", 0, 0.5, 0.5], ["O", "12d", 0.25, 0, 0.5], ["O", "12e", 0.2764, 0, 0]], "relaxed_in": "r²SCAN", "starting_structure": "a calculated one from the Alexandria database"}, "values": {"magnetic_order": "antiferromagnetic", "kind_of_order_is_decided_in_this_method": true, "net_moment_μB_per_formula_unit": 0.0, "site_moments_μB": {"Tl": [0.16, -0.16], "Np": [1.05, -1.05]}, "with_spin_orbit": {"sizes_of_spin_moments_μB": {"Tl": 0.15, "Np": 0.98}}, "without_it_on_the_same_k_points": {"sizes_of_spin_moments_μB": {"Tl": 0.15, "Np": 1.05}}, "list_of_orders": [{"order": "the ground state's order (spins opposed in all of the Np–Np pairs at 4.30 Å)", "energy_meV_per_magnetic_atom": -11.5}, {"order": "parallel spins", "energy_meV_per_magnetic_atom": 0}, {"order": "spins opposed in 2/3 of the Np–Np pairs at 4.30 Å", "energy_meV_per_magnetic_atom": 18.7}, {"order": "spins opposed in 1/3 of the Np–Np pairs at 4.30 Å", "energy_meV_per_magnetic_atom": 25}]}, "ground_state": {"method": "r²SCAN", "program": "dft", "energy_above_hull_meV_per_atom": 23}, "notes_on_the_results": {"notes": ["By their coarse meshes of k-points, the list's energies can be several meV off.", "Spins are opposed in all of the Np–Np pairs at 4.30 Å and in none at 6.08 Å. The spins form alternating (111) layers, 2.5 Å apart. The pairs that O bridges at over 140° are Np–O–Np at 4.30 Å (180°), all opposed.", "This is the lowest state found from five collinear starts. The list's distances and energies, per Np, are from rougher runs with fewer k-points, on the structure relaxed from parallel spins. With the full k-points, and relaxed only where that promised a gain, this state lies 11.7 meV per Np below parallel spins. Relaxing this order promised next to no gain, so its structure is the one to which the parallel start relaxed. The list leaves out the state without moments, which lies at +694.", "r²SCAN puts the filled 5f levels of neptunium too high and the empty ones too low, which can close a gap. Such salts are usually insulators, so the real crystal may well have a gap.", "Spin–orbit coupling takes the ground state's density of states at the Fermi level from 0.03 to 0.01 per eV per atom."]}}